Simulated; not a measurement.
{"formula": "TlBi2MnO6", "space_group": "P1", "property": "magnetic ground state among collinear orders", "method": {"name": "r²SCAN+U (U = 1.7 eV on Mn)", "program": "dft", "known_error": "On oxides and halides with a U in our tests, it told rightly whether a magnet has a net moment or is an antiferromagnet in 158 of 184, missed measured ordered moments by 0.3 μB on average, and gave an order to 10 of 11 that really have none. Its competing phases and elements may have used any of our builds. Put on one zero, their energies agreed within 0.13 meV per atom in nine of ten, but about one magnetic run in fifty ended in another state."}, "notes": ["The moments are spins alone, and a site's is that within a sphere whose radius is about 0.4 of its atom's shortest bond.", "A label such as O6 counts that element's sites, in the structure's order.", "The values with spin–orbit coupling rest on a further run, with no atom moved and the spins started along c. All the others leave it out.", "In our tests on oxides, the gap in r²SCAN with a U missed measured ones by 0.5 eV on average, and was about as often too wide as too narrow."], "caution": "Some of these results are doubtful; see the notes after them.", "values": {"magnetic_order": "antiferromagnetic", "kind_of_order_is_decided_in_this_method": true, "net_moment_μB_per_formula_unit": 0.0, "site_moments_μB": {"Mn": [3.35, -3.35], "O6": [0.03, -0.03]}, "with_spin_orbit": {"sizes_of_spin_moments_μB": {"Mn": 3.35}}, "without_it_on_the_same_k_points": {"sizes_of_spin_moments_μB": {"Mn": 3.35}}, "list_of_orders": [{"order": "the ground state's order (spins opposed in none of the Mn–Mn pairs at 5.56 Å, all at 5.80 Å, none at 5.95 Å, half at 5.97 Å and all at 5.99 Å)", "energy_meV_per_magnetic_atom": -1.0}, {"order": "parallel spins", "energy_meV_per_magnetic_atom": 0}, {"order": "spins opposed in all of the Mn–Mn pairs at 5.56 Å, all at 5.80 Å, none at 5.95 Å, half at 5.97 Å and all at 5.99 Å", "energy_meV_per_magnetic_atom": 0.2}, {"order": "spins opposed in all of the Mn–Mn pairs at 5.56 Å, none at 5.80 Å, none at 5.95 Å, all at 5.97 Å and none at 5.99 Å", "energy_meV_per_magnetic_atom": 0.3}]}, "structure": {"cell": {"a": 5.563, "b": 5.965, "c": 5.804, "alpha": 118.97, "beta": 90.63, "gamma": 117.46}, "sites": [["Tl", "1a", 0, 0, 0], ["Bi", "1a", 0.2555, 0.538, 0.8139], ["Bi", "1a", 0.7886, 0.5606, 0.3351], ["Mn", "1a", 0.494, 0.9613, 0.4595], ["O", "1a", 0.1412, 0.4611, 0.1481], ["O", "1a", 0.1961, -0.0287, 0.6242], ["O", "1a", 0.3419, -0.0246, 0.1595], ["O", "1a", 0.6261, 0.8354, 0.6586], ["O", "1a", 0.7107, 0.8481, 0.2162], ["O", "1a", 0.8367, 0.471, 0.6772]], "relaxed_in": "r²SCAN+U (U = 1.7 eV on Mn)", "starting_structure": "a calculated one from the Alexandria database"}, "ground_state": {"method": "r²SCAN+U", "program": "dft", "energy_above_hull_meV_per_atom": 78}, "notes_on_the_results": {"notes": ["By their coarse meshes of k-points, the list's energies can be several meV off.", "Spins are parallel out to 5.56 Å, and opposed in all of the Mn–Mn pairs at 5.80 Å and in none at 5.95 Å. The spins form alternating (0 1 −1) layers, 4.9 Å apart.", "This is the lowest state found from eight collinear starts. The list's distances and energies, per Mn, are from rougher runs with fewer k-points, on the structure relaxed from parallel spins. With the full k-points, and relaxed only where that promised a gain, this state lies 1.0 meV per Mn below parallel spins. Relaxing this order promised next to no gain, so its structure is the one to which the parallel start relaxed. The list leaves out further states, from +0.6 up.", "The electrons with a U may settle in several states, and this is the lowest that a search found in this cell."]}}